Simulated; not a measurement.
{"formula": "NbVO4", "space_group": "C2", "property": "orbital make-up of the electronic states", "method": {"name": "r²SCAN+U (U = 1 eV on V), with Löwdin's projections of the states", "program": "our DFT code", "known_error": "In our tests on eleven compounds of Cr to Ni, VASP's U, which acts on other orbitals than our DFT code's, gave the d states 1 to 9 points more of the valence edge, in one made the lowest empty state another band's, and moved the d states' centre up by up to 0.4 eV and the anion's p down by up to 0.6 in the five where those were compared, while another choice of orbitals often changes a share by 10 to 60% of itself."}, "notes": ["Our DFT code projects the states on free atoms' orbitals, made orthogonal by Löwdin's method, and our own script averages over energy, so counts and shares are approximate.", "A shell's centre is the mean energy of the middle 80% of its filled states, over all its element's atoms, and its marks are the means around their 10% and 90% points. Its count includes its share of the bonds, so a formally empty shell has one too.", "What a shell has below the lowest energy that is counted, as in the 2s bands of N, O and F, is left out, so its count can be short.", "Energies are from the valence-band top, and states are counted down to −12 eV. A shell may have gaps between its marks, so its centre is a mean and needn't be a level. Weight in a distant band can pull a mark far out, and the centre too.", "The U lowers the filled states of the shell that it acts on and raises the empty ones, so these figures depend on its size.", "The shares of the highest filled and the lowest empty state are means over any states that are degenerate with them. Those within 0.3 eV can differ, since a flatter band nearby can outweigh that state.", "The rest of the states lies in shells that aren't named, such as most elements' outer s, or in no orbital, as between the atoms. Most metals' empty p shells aren't projected on, so their neighbours' counts and shares take in part of that weight.", "The remaining notes are on the crystal's structure and ground state.", "In our tests on oxides, the gap in r²SCAN with a U missed measured ones by 0.5 eV on average, and was about as often too wide as too narrow.", "r²SCAN+U can choose the wrong magnetic order, or give one to a crystal that really has none."], "caution": "The crystal's structure or ground state is in some doubt; see the notes after the results.", "values": {"filled_shells": {"Nb 4d": {"electrons_per_atom": 2.5, "centre_eV": -6.22, "lower_mark_eV": -7.6, "upper_mark_eV": -3.8}, "V 3d": {"electrons_per_atom": 3.1, "centre_eV": -2.58, "lower_mark_eV": -6.2, "upper_mark_eV": -0.4}, "O 2p": {"electrons_per_atom": 4.9, "centre_eV": -4.74, "lower_mark_eV": -6.9, "upper_mark_eV": -3.0}}, "shares_within_0.3_eV_of_the_valence_band_top_percent": {"V 3d": 73, "O 2p": 22, "Nb 4d": 3, "the rest": 2}, "shares_within_0.3_eV_of_the_conduction_band_bottom_percent": {"Nb 4d": 85, "O 2p": 9, "V 3d": 6, "the rest": 1}, "shares_of_the_highest_filled_state_percent": {"V 3d": 68, "O 2p": 30, "the rest": 1}, "shares_of_the_lowest_empty_state_percent": {"Nb 4d": 93, "O 2p": 4, "V 3d": 2}, "other_spins_edge_below_the_valence_band_top_eV": 2.46, "other_spins_edge_above_the_conduction_band_bottom_eV": 0.03, "top_and_bottom_have_opposite_spins": false}, "structure": {"cell": {"a": 5.52, "b": 5.501, "c": 5.537, "beta": 119.15}, "sites": [["Nb", "2a", 0, 0, 0], ["V", "2b", 0, 0.2732, 0.5], ["O", "4c", 0.201, 0.0113, 0.4116], ["O", "4c", 0.2107, 0.2679, 0.9296]], "relaxed_in": "r²SCAN+U (U = 1 eV on V)", "starting_structure": "a calculated one from the Materials Project"}, "ground_state": {"method": "r²SCAN+U", "program": "our DFT code", "energy_above_hull_meV_per_atom": 62, "magnetic_order": "ferromagnetic"}, "notes_on_the_results": {"notes": ["The remaining notes are on the crystal's structure and ground state.", "The crystal lies 62 meV per atom above another structure of this formula, one from OQMD in space group C2/m.", "The electrons with a U may settle in several states, and this is the lowest that a search found in this cell."]}, "run_times": {"this_property": ["Our DFT code, r²SCAN+U single point with density of states (6 atoms, 384 k-points, 2,700-point k-mesh for the density of states, spin-polarised): 39 s on 16 vCPUs (AMD EPYC)."]}}